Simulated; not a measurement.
{"property": "capture of carriers at a defect's level", "host": "monoclinic HfO₂", "formula": "HfO2", "space_group": "P2_1/c", "defect": "Sc on a site of Hf next to an interstitial Li", "symbol": "Sc_Hf–Li_i", "level": "(0/-1)", "series": ["Capture at the levels of Sc_Hf–Li_i in monoclinic HfO₂", "Capture at the (0/-1) level of Sc_Hf in monoclinic HfO₂, alone and with a neighbouring defect", "Capture at the (0/-1) level of Li_i in monoclinic HfO₂, alone and with a neighbouring defect"], "method": "Every value is calculated by DFT, and not measured, in our plane-wave PAW DFT code. Each is under its method's name: the screened hybrid HSE06; DD-r²SCAN, which is r²SCAN with a share of 1/ε∞ = 0.22 of unscreened exact exchange; the middle-range hybrid HISS; or plain r²SCAN, whose gap is too narrow. The cell has 144 sites, on r²SCAN's lattice, with one mean-value k-point and smooth cutoffs centred on 510 eV (HSE06 and HISS) and 540 eV (DD-r²SCAN and r²SCAN). Each charge's start came from a search of many sites, shapes and spins in r²SCAN and HSE06, on an earlier build. HSE06 relaxed those starts. To find two states that a downhill path joins, one charge's structure is then given the other charge and relaxed. Each method relaxed both states at those spins, and followed each along the line through the minima, with closed shells kept unpolarised. Lower electronic states were searched for at both minima's structures, and not at the other points. The points take a looser SCF tolerance than the default, which moved a test's energy by under 0.2 meV. Where the carrier leaves its orbital on the defect, the difference of the two curves is extended as a straight line. Levels have Kumagai and Oba's correction (Phys. Rev. B 89, 195205), and count from that method's own band edges. The ions beyond the cell are added, as a second vibration that a point charge displaces, to the relaxation energies, Huang–Rhys factors, light, barriers and cross-sections. Cross-sections follow Alkauskas, Yan and Van de Walle (Phys. Rev. B 90, 075202), on each method's anharmonic curves. All take HSE06's electron–phonon coupling with the bands within 26 meV of the edge, uncorrected for the cell's charge, and a point charge's Sommerfeld factor at HSE06's harmonic mean mass. That analysis is by our own code. There is no spin–orbit coupling, dispersion term, vibrational entropy or narrowing of the gap by vibrations.", "lab_check": {"result": "This kind missed most of the marks that were set before it was compared with measurements. Only its levels passed. The figures are HSE06's, mostly for Si, Ge and GaN, and no gate oxide or silicon nitride was checked.", "levels": "Passed in HSE06 and DD-r²SCAN, and missed in the other two. 55 of 57 were found, and missed by 0.13 eV on average (10% of the gap), and by up to 0.67. DD-r²SCAN's missed by 0.13, HISS's by 0.18 and r²SCAN's by 0.28. Differences within a host missed by 0.14 eV, which is 90% of their mean size, though those over 0.2 eV had the right sign in 93% of pairs. The only three in oxides (Ga₂O₃ and ZnO) were all about 0.4 eV too shallow (34 to 71% of their depth). HSE06's gaps of GaN and AlN are 8% too narrow, and the other hybrids' 5 to 16% too wide. Oxides' gaps may be further off.", "relaxation_energies": "Missed. 20 were too large by 0.17 eV on average (53% of the measured mean), as an offset and not a factor, and the other hybrids' were larger still. In GaN about 0.07 eV of that comes from how the measured ones are defined. Changes within a host were good to 28%, and those over 0.1 eV had the right sign in 96% of pairs. Ten phonon energies were 37% too low, largely as they leave out the ions beyond the cell.", "light": "Missed. All 16 energies were too low, by 0.45 eV on average (17%; DD-r²SCAN's missed by 12% and HISS's by 11%) and by up to 1.3 in ZnO, though changes over 0.2 eV within a host all had the right sign. Ten widths in GaN were within 11% on average, but their order was unreliable.", "cross_sections": "Missed badly. 30 of 44 got a value. The 16 that release under three times their relaxation energy were off by a median factor of 10, and by up to 10⁵. The other 14 were off by a median factor of about 6,000, and by up to 10¹⁰ or more, nearly all too low, as were all 7 at attractive centres.", "barriers": "Missed. The cross-sections' own had a value for only 11, which missed by 0.02 eV on average, or as much as their size. Of the 16 classical barriers on the curves, 8 were under 0.1 eV, and the rest were 0.12 to 2.3 eV. So a high barrier or a small cross-section here doesn't show that the real capture is slow."}, "known_error": "A random sample, of 69 levels of 25 defects, was repeated in HSE06 in a cell about twice as large, at one k-point. In gaps over 2 eV the levels moved by 0.3% of the gap on average, the relaxation energies by 1.5% of their mean and the barriers by 5% of theirs. In narrower gaps those were 1.3%, 7% and 27%, the last mostly in a few cases. Cross-sections typically moved under twofold, but at worst by over 10⁵ (in Ge). By the later, fuller set of those repeats, about one in nine distances between the minima, and one in seven Huang–Rhys factors, moved by 10% or more. Searching 26 crossings in all coordinates changed their barriers by about 20% of their mean, and lowered 5 by over 0.1 eV. In a small cell, VASP's HSE06 repeated 172 sums of the two relaxation energies to 0.3% of their mean in the wider gaps, and to 0.5% in the narrower. In one more it ended in another electronic state, and was 55% higher. A barrier that rests on an extended curve is rough. Searching 61 defects again, with three times the random moves, found a lower state at 7 of their 183 stable charges (4%).", "definitions": "Q is the mass-weighted distance along the straight line from the higher charge's minimum (x = 0) to the lower's (x = 1). A charge's relaxation energy is its energy at the other's structure above its own minimum. Its phonon energy is from the cell's curvature along Q about that minimum, and its Huang–Rhys factor counts the phonons in its relaxation. A barrier on the curves is the least classical energy at which the two states meet, with the carrier at its band's edge. Tunnelling or a crossing off the line can make a real activation energy far lower, and a repulsive centre's field adds to it. Marcus's is (released − λ)²/4λ, for the mean relaxation energy λ, where the two are within twofold. A capture is inverted if it releases more than the final charge's relaxation energy. Light's energies are vertical ones, between the level and that band's edge. They're given where they lie in the gap and both charges keep the carrier on the defect, and don't show that it glows. A width is at half height, for a Gaussian. It takes one vibration along the line for all those in the cell, and so is narrower than they would give wherever soft and stiff ones both take part. A cross-section is for direct capture by many phonons alone, into one final structure, and is the coefficient over √(3kT/m), with the density-of-states mass. It leaves out capture through excited or hydrogen-like states, other vibrations, Auger capture and light, so a real one can be far larger. The carrier is taken to be in its band, though many oxides trap holes by themselves. A host's atom between the sites, with an empty site beside it, has sometimes just swung aside by about 1 Å, with its bonds whole. A small v is a vacancy.", "notes_with_values_in_HSE06_unless_they_name_another_method": ["In this host HSE06 traps a hole with no defect, about 0.11 eV from its band's edge. So a defect binds one only by as much as its level is deeper than that."], "band_gap_eV": {"HSE06": 5.72, "DD-r²SCAN": 6.58, "HISS": 6.58, "r²SCAN": 4.59}, "level_above_valence_band_eV": {"HSE06": 5.67, "DD-r²SCAN": 6.19, "HISS": 6.44}, "distance_between_the_minima_u½Å": {"HSE06": 2.29, "DD-r²SCAN": 2.51, "HISS": 2.49}, "longest_move_of_an_atom_Å": {"HSE06": 0.19, "DD-r²SCAN": 0.21, "HISS": 0.22}, "part_of_each_relaxation_energy_from_ions_beyond_the_cell_eV": 0.28, "states": [{"charge": 0, "net_spin_μB": 0, "structure_in_HSE06": "One Li lies between the sites, with 5 O at 1.84 to 2.09 Å, 1 Sc at 2.36 Å and 1 Hf at 2.63 Å. One Sc lies on a 7-fold site of Hf, with 7 O at 2.06 to 2.37 Å and 1 Li at 2.36 Å. Those two atoms are 2.36 Å apart.", "relaxation_energy_eV": {"HSE06": 0.94, "DD-r²SCAN": 1.06, "HISS": 1.07}, "phonon_energy_meV": {"HSE06": 32, "DD-r²SCAN": 32, "HISS": 33}, "Huang_Rhys_factor": {"HSE06": 24.0, "DD-r²SCAN": 28.0, "HISS": 27.0}}, {"charge": -1, "net_spin_μB": 1, "structure_in_HSE06": "One Li lies between the sites, with 5 O at 1.83 to 2.29 Å, 1 Sc at 2.38 Å and 1 Hf at 2.60 Å. One Sc lies on a 7-fold site of Hf, with 7 O at 2.07 to 2.36 Å and 1 Li at 2.38 Å. Those two atoms are 2.38 Å apart.", "relaxation_is_a_rough_one_from_an_extended_curve_in": "HSE06, DD-r²SCAN and HISS", "relaxation_energy_eV": {"HSE06": 0.67, "DD-r²SCAN": 0.8, "HISS": 0.83}, "phonon_energy_meV": {"HSE06": 27, "DD-r²SCAN": 28, "HISS": 28}, "Huang_Rhys_factor": {"HSE06": 18.0, "DD-r²SCAN": 22.0, "HISS": 23.0}}], "electron_capture": {"reaction": "Sc_Hf–Li_i(0) + e⁻ → Sc_Hf–Li_i(-1)", "centre": "neutral", "energy_released_eV": {"HSE06": 0.05, "DD-r²SCAN": 0.39, "HISS": 0.14}, "barrier_rests_on_an_extended_curve_in": "HSE06, DD-r²SCAN and HISS", "barrier_on_the_curves_eV": {"DD-r²SCAN": 0.06}, "Marcus's_barrier_eV": {"HSE06": 0.18, "DD-r²SCAN": 0.08, "HISS": 0.17}, "absorbed_light_that_frees_the_carrier_eV": {"HSE06": 0.99, "DD-r²SCAN": 1.45, "HISS": 1.21}, "doubts_on_the_cross_section": "A value over 2.7e-14 cm² passes what s-wave scattering allows at 300 K, so it only shows that the capture is very fast.", "direct_multiphonon_cross_section_at_300_K_cm²": {"HSE06": 4.9e-16, "DD-r²SCAN": 3e-14, "HISS": 5.8e-16}, "its_range_among_the_hybrids_in_decades": 1.8, "in_HSE06": {"coupling_eV_per_u½Å": 0.11, "coupling_taken_at": "Sc_Hf–Li_i(-1)", "Sommerfeld_factor_at_300_K": 1.0, "coefficient_at_300_K_cm³_per_s": 4.6e-09, "cross_section_cm²": {"150 K": 3.5e-17, "450 K": 1.6e-15}, "its_activation_energy_near_300_K_eV": 0.09}}, "hole_capture": {"reaction": "Sc_Hf–Li_i(-1) + h⁺ → Sc_Hf–Li_i(0)", "centre": "attractive", "energy_released_eV": {"HSE06": 5.67, "DD-r²SCAN": 6.19, "HISS": 6.44}, "barrier_on_the_curves_eV": {"HSE06": "over 2.5", "DD-r²SCAN": "over 2.5", "HISS": "over 2.5"}, "Marcus's_barrier_eV": {"HSE06": "over 2.5", "DD-r²SCAN": "over 2.5", "HISS": "over 2.5"}, "emitted_light_eV": {"HSE06": 4.73, "DD-r²SCAN": 5.13, "HISS": 5.37}, "its_width_at_0_K_eV": {"HSE06": 0.52, "DD-r²SCAN": 0.54, "HISS": 0.54}, "doubts_on_the_cross_section": "In HSE06 the capture releases over three times its relaxation energy, where one vibration gives far too little, and other routes usually take over. An attractive centre often captures much faster through its hydrogen-like states.", "direct_multiphonon_cross_section_at_300_K_cm²": {"HSE06": "under 1e-24", "DD-r²SCAN": "under 1e-24", "HISS": "under 1e-24"}, "in_HSE06": {"coupling_eV_per_u½Å": 0.0062, "coupling_taken_at": "Sc_Hf–Li_i(-1)", "Sommerfeld_factor_at_300_K": 15.0}}, "agreement_between_methods": {"the_level_lies": {"in the gap's upper half": "HSE06, DD-r²SCAN and HISS"}, "the_lower_barrier_on_the_curves_is": {"the electron's": "HSE06, DD-r²SCAN and HISS"}, "the_electron's_capture_is": {"not inverted": "HSE06, DD-r²SCAN and HISS"}, "the_hole's_capture_is": {"inverted": "HSE06, DD-r²SCAN and HISS"}, "range_of_λ_among_the_hybrids_as_percent_of_its_mean": 16}, "atoms_in_HSE06": {"orbital_that_takes_the_carrier": "By Löwdin's projections at x = 0.5 and one k-point, which can make like atoms differ, it has 30% on Hf1 (mostly d), 14% on Hf3 (mostly d) and 6% on Hf4 (mostly d), and 18% on the half of the atoms that is furthest from the defect.", "bonds_and_near_distances_that_change_most_Å_from_0_to_-1": ["O7–Li1 2.091 → 2.288", "Hf1–Hf3 3.39 → 3.24", "O11–Hf5 2.261 → 2.129", "O6–Li1 2.087 → 1.999", "Hf1–O10 2.133 → 2.209", "Hf1–O2 2.108 → 2.183", "Hf2–O1 2.101 → 2.049"], "columns": "atom | place at x = 0, in Å from the defect's middle | move to x = 1, in Å | moments at x = 0 and 1, in μB | Bader charges likewise", "nearest_atoms": ["Li1 | -0.68 -0.24 0.93 | -0.15 0.09 -0.06 | 0.00 0.01 | 0.87 0.87", "Sc1 | 0.68 0.24 -0.93 | 0.01 -0.01 0.01 | 0.00 0.00 | 2.14 2.14", "O1 | -1.59 -1.70 1.59 | 0.05 0.00 -0.05 | 0.00 0.03 | -1.41 -1.42", "O2 | -1.03 0.78 2.52 | 0.00 -0.01 0.00 | 0.00 0.01 | -1.41 -1.41", "O3 | -1.16 -0.85 -0.97 | 0.00 0.01 -0.01 | 0.00 0.00 | -1.40 -1.40", "O4 | -0.17 0.89 -2.69 | 0.01 -0.01 0.00 | 0.00 0.00 | -1.35 -1.36", "O5 | 2.20 1.37 -1.79 | 0.00 0.00 0.01 | 0.00 0.00 | -1.41 -1.41", "O6 | -0.61 1.63 0.02 | 0.00 0.01 0.00 | 0.00 0.00 | -1.40 -1.40", "O7 | 1.15 -1.22 0.69 | 0.03 0.00 -0.02 | 0.00 0.00 | -1.44 -1.44", "O8 | 1.69 -1.35 -1.97 | 0.00 0.00 -0.01 | 0.00 0.00 | -1.40 -1.40", "O9 | 1.76 1.29 0.90 | 0.00 0.00 0.00 | 0.00 0.00 | -1.41 -1.41", "Hf1 | -2.88 -0.23 2.38 | -0.04 -0.09 0.04 | 0.00 0.33 | 2.75 2.49", "Hf2 | 0.15 -2.84 1.88 | 0.00 0.02 -0.02 | 0.00 0.02 | 2.76 2.75", "O10 | -3.42 1.23 0.92 | -0.01 -0.01 -0.01 | 0.00 0.01 | -1.41 -1.42", "O11 | -4.37 -1.36 3.31 | -0.16 0.03 0.09 | 0.00 0.05 | -1.40 -1.45", "Hf3 | -5.00 -2.83 1.87 | 0.06 0.03 0.02 | 0.00 0.17 | 2.77 2.66", "Hf4 | -3.20 -2.40 4.93 | -0.02 0.00 -0.02 | 0.00 0.09 | 2.77 2.72", "Hf5 | -5.45 0.22 4.51 | 0.01 0.01 0.01 | 0.00 0.04 | 2.77 2.75"]}, "curves_in_HSE06": {"columns": "x | Q in u½Å | the cell's energy in eV above its own minimum, of Sc_Hf–Li_i(0) | of Sc_Hf–Li_i(-1). Brackets mark a point that the curve leaves out, as one charge's electrons are changing their state there or before it, and a dash one that wasn't obtained.", "points": ["-1.97 | -4.51 | 2.610 | (2.691)", "-1.46 | -3.33 | 1.405 | (1.516)", "-0.96 | -2.19 | 0.602 | (0.738)", "-0.46 | -1.06 | 0.140 | (0.294)", "0.00 | 0.00 | 0.000 | (0.151)", "0.25 | 0.57 | 0.041 | (0.140)", "0.50 | 1.14 | 0.163 | 0.089", "0.75 | 1.72 | 0.368 | 0.026", "1.00 | 2.29 | 0.655 | 0.000", "1.60 | 3.66 | 1.678 | 0.186", "2.06 | 4.70 | 2.787 | 0.619", "2.55 | 5.84 | 4.316 | 1.412", "3.07 | 7.02 | 6.245 | 2.610"]}, "host_crystal": {"primitive_cell_Å": ["5.1136 0.0000 -0.0068", "0.0000 5.1816 0.0000", "-0.8647 0.0000 5.2237"], "supercell_matrix": [[-1, 2, -1], [1, 2, 1], [2, -1, -1]], "nearest_image_Å": 12.4, "means_over_directions_in_r²SCAN": {"optical_permittivity": 4.55, "static_permittivity": 17.6, "mean_longitudinal_optical_phonon_meV": 83}, "masses_of_one_band_and_valley_in_HSE06": {"electron": {"density_of_states": 1.6, "harmonic_mean": 1.3}, "hole": {"density_of_states": 3.1, "harmonic_mean": 2.7}}}, "notes_on_the_results": {"notes_with_values_in_HSE06_unless_they_name_another_method": ["In r²SCAN a carrier spread over the cell on relaxing, so there are no values."]}, "run_times": ["HSE06 relaxation and search for lower electronic states in our DFT code, 3 runs (145 atoms): 30 to 33 s each on one H100.", "HSE06 in our DFT code: both charges' relaxations, the points of both curves, and the searches for lower electronic states (145 atoms): 250 s on one H100.", "HSE06 relaxation of the perfect supercell, and band edges in the primitive cell, in our DFT code (144 atoms): 19 s on one H200.", "HSE06 electron–phonon couplings with the band edges in our DFT code (145 atoms): 115 s on one H100.", "DD-r²SCAN in our DFT code: both charges' relaxations, the points of both curves, and the searches for lower electronic states (145 atoms): 298 s on one H100.", "DD-r²SCAN relaxation of the perfect supercell, and band edges in the primitive cell, in our DFT code (144 atoms): 17 s on one H200.", "HISS in our DFT code: both charges' relaxations, the points of both curves, and the searches for lower electronic states (145 atoms): 297 s on one H100.", "HISS relaxation of the perfect supercell, and band edges in the primitive cell, in our DFT code (144 atoms): 49 s on one H200.", "r²SCAN in our DFT code: both charges' relaxations, the points of both curves, and the searches for lower electronic states (145 atoms): 1,220 s on 32 vCPUs (AMD EPYC 9755).", "r²SCAN relaxation of the perfect supercell, and band edges in the primitive cell, in our DFT code (144 atoms): 20 s on 32 vCPUs (AMD EPYC)."]}